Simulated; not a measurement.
{"formula": "BiNiO(AsO4)", "space_group": "P-1", "property": "altermagnetism and spin splitting", "method": {"name": "r²SCAN+U (U = 2.4 eV on Ni)", "program": "dft", "known_error": "Its classing of a given order agreed with a second analysis for all 137 antiferromagnets in our tests, so it is as sure as the calculated order and structure."}, "notes": ["The values leave out spin–orbit coupling.", "The remaining notes are on the crystal's structure and ground state.", "In our tests on oxides of divalent Mn or Ni, the gap in r²SCAN with a U was mostly too narrow, by up to 1.8 eV.", "With spin–orbit coupling a gap in r²SCAN+U is usually too narrow, so it needn't be nearer the real one than the gap without.", "r²SCAN+U can choose the wrong magnetic order, or give one to a crystal that really has none."], "caution": "The crystal's structure or ground state is in some doubt; see the notes after the results.", "values": {"is_altermagnet": false, "largest_spin_moment_within_a_sphere_μB": 1.71}, "structure": {"cell": {"a": 5.249, "b": 6.73, "c": 6.842, "alpha": 111.31, "beta": 107.18, "gamma": 95.77}, "sites": [["Bi", "2i", 0.0948, 0.2656, 0.0345], ["Ni", "2i", 0.3323, 0.8647, 0.7379], ["As", "2i", 0.3419, 0.3127, 0.6109], ["O", "2i", 0.0826, 0.2754, 0.3745], ["O", "2i", 0.2326, 0.1515, 0.7255], ["O", "2i", 0.2691, -0.0013, 0.0475], ["O", "2i", 0.3675, 0.7383, 0.4299], ["O", "2i", 0.4159, 0.5817, 0.7967]], "relaxed_in": "r²SCAN+U (U = 2.4 eV on Ni)", "starting_structure": "a measured one from the Crystallography Open Database"}, "ground_state": {"method": "r²SCAN+U", "program": "dft", "energy_above_hull_meV_per_atom": 0, "magnetic_order": "antiferromagnetic"}, "notes_on_the_results": {"notes": ["In the calculated order, spins are parallel out to 4.91 Å, and opposed in half of the Ni–Ni pairs at 5.00 Å and in all at 5.25 Å. The real crystal's pattern can be another.", "It isn't an altermagnet, since a translation takes one spin's atoms to the other's, which makes the two spins' bands the same at every k-point. None of the orders that were searched is one.", "The remaining notes are on the crystal's structure and ground state.", "The ground state's band edges weren't searched for again with spin–orbit coupling, so its gap with that may be too wide."]}}